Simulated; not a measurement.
{"formula": "KNiF3", "space_group": "Pm-3m", "property": "the elastic constants, and the bulk, shear and Young's moduli", "method": {"name": "small strains, starting from the crystal as relaxed in optB88-vdW", "program": "VASP 6.6.1", "run_in": "optB88-vdW", "as_run": ["VASP strained the relaxed crystal, in optB88-vdW."], "in_general": "The cell is strained slightly along each independent direction, its atoms are relaxed, and the elastic constants are read from the stresses, in the ground state's own method and magnetic order. The moduli are Hill's means for a dense polycrystal at 0 K. They say how a perfect crystal gives at first, and nothing of when it yields or breaks. Our DFT code, VASP or ABINIT gives the forces and stresses, and our own scripts fit the constants to them. Outside our DFT code they also relax the atoms, and they correct VASP's stress for its cutoff."}, "notes": ["VASP strained the relaxed crystal, in optB88-vdW."], "values": {"bulk_modulus_in_GPa": 83, "shear_modulus_in_GPa": 43, "Young's_modulus_in_GPa": 109}, "structure": {"cell": {"a": 4.02}, "sites": [["K", "1a", 0, 0, 0], ["Ni", "1b", 0.5, 0.5, 0.5], ["F", "3c", 0, 0.5, 0.5]], "relaxed_in": "optB88-vdW", "starting_structure": "a measured one from the Crystallography Open Database"}, "notes_on_the_results": {"notes": ["Elastic constants in GPa (atoms relaxed under strains of about 1%): C₁₁ = 158, C₁₂ = 46.1, C₄₄ = 35.5.", "A polycrystal, by Hill's mean: bulk modulus 83.4 GPa, shear modulus 42.7 GPa, Young's modulus 109 GPa, Poisson's ratio 0.28."]}, "run_times": {"this_calculation": ["The learned potential PET-OMat, finite-difference Hessian to precondition DFT's relaxation, 3 runs (10 atoms): 1 s each on 4 vCPUs (AMD EPYC), summing to 3 s.", "VASP, optB88-vdW relaxation in a fixed cell for the elastic constants, 3 runs (10 atoms, 5×5×5 k-mesh, spin-polarised, 1 step): 72 s to 2.3 min each on 16 vCPUs, summing to 5.0 min.", "Together these used 80 vCPU-minutes."]}}